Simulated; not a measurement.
{"formula": "Ca5ZnO6", "space_group": "C2/m", "property": "point defect", "of": {"defect": "La on Ca's site", "site": ["Ca", "4h", 0, 0.1672, 0.5]}, "method": {"name": "HSE06 supercell at one k-point, with the atoms held where r²SCAN left them after a search in PBEsol, and corrected for its size", "program": "VASP 6.6.1, with our DFT code for the band gap and the permittivities, and pydefect 0.10.1 for the correction"}, "notes": ["Where La has a partly filled d or f shell, its levels are less sure, since its structures and spins come from semilocal functionals, and a hybrid too can misplace such a shell.", "This La has its usual valence at a charge of +1, so at −1 the last electrons may be trapped on the host's atoms beside it. Only the nearest neighbours are listed, so longer bonds may be left out.", "The remaining notes are on the crystal's structure and ground state.", "The gap in r²SCAN is typically 20 to 30% too narrow, by our tests."], "caution": "Some of these results are doubtful; see the notes after them.", "structure": {"cell": {"a": 5.769, "b": 10.009, "c": 5.758, "beta": 109.37}, "sites": [["Ca", "2a", 0, 0, 0], ["Ca", "4g", 0, 0.3361, 0], ["Ca", "4h", 0, 0.1672, 0.5], ["Zn", "2d", 0, 0.5, 0.5], ["O", "4i", 0.2589, 0, 0.7417], ["O", "8j", 0.2444, 0.3381, 0.7465]], "relaxed_in": "r²SCAN", "starting_structure": "a calculated one from the Alexandria database"}, "values": {"host_band_gap_eV": 5.14, "stable_charges": null, "transition_levels": [{"charges": "+1/-1", "above_valence_band_eV": null, "below_conduction_band_eV": null}]}, "ground_state": {"method": "r²SCAN", "program": "our DFT code", "energy_above_hull_meV_per_atom": 58, "magnetic_order": "none"}, "notes_on_the_results": {"notes": ["Charges from +1 to −1 were calculated, in a supercell of 72 atoms whose images lie 10.0 Å apart. There, at one mean-value k-point, away from Γ, VASP relaxed 13 defect structures with PBEsol, and then, with r²SCAN, the best at each charge that the defect held. A relaxation stops, often at its first step in the second functional, once it is predicted to gain under 4 meV more in the first or 8 meV in the second, and that gain is counted. One that runs out of steps may have up to 50 meV left. The size correction (after Kumagai and Oba) uses a static permittivity of 27 to 72 by axis. Of three sites it is on the one that is lowest at a charge of +1, by 0.08 and 0.09 eV in PBEsol. Its other charges were started only there, and on another site its levels may differ.", "VASP then ran HSE06 on three of the defect's structures and on the perfect cell, with the atoms held. Those are the states that were stable in r²SCAN or might become so, with any other spin that lay lowest in PBEsol but that neither of the two could hold, and the hybrid hasn't tested any other charge. The valence-band top is the perfect cell's highest level, moved by r²SCAN's step from its k-point to the true top, and the gap of 5.1 eV is HSE06's by our DFT code.", "As the Fermi level rises through the gap, the defect's charge seems to go from +1 to −1. (+1/−1) isn't settled: at a charge of 0, the study in r²SCAN, with self-interaction taken out, traps its electron, and the hybrid binds it less than that study does, and by under 0.6 eV if at all, on a structure from that study. Whatever that state's energy, the charges +1 and −1 cross 4.86 eV above the valence-band top and 0.29 eV below the conduction-band bottom, so the donor level is at least that deep. The charge of −1 may not be stable at all, since the state at a charge of 0 may lie lower.", "Counting from the valence-band top, the study from r²SCAN's energies, in the same gap, has (+1/0) at 4.46 eV; (0/−1) unsettled at 5.12 eV. That study's energy at a charge of 0 isn't plain r²SCAN's, whose self-interaction tends to spread a carrier. The trapped electron's energy is taken from its orbital, as calculated in the same structure without that carrier. Not all of that study's levels are settled.", "At a charge of +1, it has 6 O at 2.40 Å, where Ca had 6 O at 2.36 Å. At a charge of −1, it has 6 O at 2.39 to 2.49 Å, where Ca had 6 O at 2.36 Å.", "With self-interaction taken out, the study in r²SCAN traps an electron 0.68 eV from the conduction-band bottom, at a charge of 0. Methods can differ by half an eV or more on such a carrier, even on one structure.", "These further numbers aren't settled. A state at a charge of 0 isn't counted, since a carrier is bound less than in r²SCAN with its self-interaction taken out. If it is counted, then by HSE06's own states, at +1, 0 and −1, the metastable (+1/0) lies 0.07 eV below the conduction-band bottom.", "HSE06 often makes so wide a gap too narrow, by a few tenths of an eV or, in the widest, by over 2 eV, so levels may lie further from one edge or both than is given, and one just inside the true gap may be missed."], "on_the_method": {"known_error": "Twenty donors' levels were 0.13 eV from measured ones on average, but the eight deeper than 0.1 eV were 0.3 off and the worst 1.2."}}, "run_times": {"this_property": ["Our DFT code, r²SCAN single point (12 atoms, 4×4×4 k-mesh): 4 s on 4 vCPUs (AMD EPYC 9R45).", "Our DFT code, HSE06 single point with band energies (12 atoms, 36 k-points, bands at 4 k-points): 48 s on 16 vCPUs (AMD EPYC).", "Our DFT code, r²SCAN single point with band energies (12 atoms, 5×5×5 k-mesh, bands at 4 k-points): 12 s on 4 vCPUs (AMD EPYC).", "Our DFT code, r²SCAN DFPT Γ-point phonons, permittivity and Born charges with their ground state (12 atoms, 4×4×4 k-mesh, further k-points of its own for the field's response): 31 s on 16 vCPUs (AMD EPYC).", "pydefect, finite-size charge corrections, 20 runs: 2 to 4 s each on 4 vCPUs, summing to 48 s.", "Its runs, timed or not, include those on the perfect crystal, and the semilocal search for the defect's structures."]}}